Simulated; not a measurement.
{"series": "Binding of SO₄²⁻, to give Cu(II) with n × sulfate, at a net charge of +2 − 2n", "what_changes": "the number of ligands, n", "about": "These values are gathered from the members' own records, and the series may have further members that aren't given here. A pair of members is compared in the methods that have both. The methods disagree on it if two put it in opposite orders, each by more than any stated margin, and it's otherwise too close to tell if one is within that margin. Signs are counted likewise. A percentage is null where the mean size is within the margin. Agreement between methods doesn't show that they're right.", "quantities": [{"quantity": "log₁₀ K of binding, with 12 outer waters", "methods_and_checks": ["Single points in def2-TZVPD and SMD water, with any CCSD(T) in a local approximation (DLPNO) and near its basis limit, on B3LYP-D4's structures and vibrations of the lowest forms that a learned potential proposed, at 25 °C. Any CCSD(T) has ωB97M-V's outer waters. All methods share their arrangements, which scatter by about 6 kJ/mol a solute, so small differences between members may be chance. Against 553 binding constants that were measured, or follow from measured constants, ωB97M-V's values with 12 outer waters were 2.5 powers of ten off on average (50% of their mean size), with a mean error of +1.8. The other methods' average misses were: PBE0-D3(BJ) 3.3, r²SCAN-D4 2.9, CCSD(T) 2.5 (on 131). Between like-charged cases that differ only in the ion or the ligand, the 2741 changes were off by 67% of their measured mean size, and 92% of the 1754 of a power of ten or more had the right sign. Within one oxidation state, the 2708 changes were off by 67% of their measured mean size, and 92% of the 1736 of a power of ten or more had the right sign. The check of ωB97M-V, whose marks were 2 powers of ten, 50% and 85%, was missed."], "members": [{"member": "n = 1", "note": "[Cu(H₂O)₆]²⁺ + SO₄²⁻ ⇌ [Cu(SO₄)(H₂O)₅] + H₂O.", "ωB97M-V": 4.8, "PBE0-D3(BJ)": 6.6, "r²SCAN-D4": 6.0}, {"member": "n = 2", "note": "[Cu(SO₄)(H₂O)₅] + SO₄²⁻ ⇌ [Cu(SO₄)₂(H₂O)₄]²⁻ + H₂O.", "ωB97M-V": 0.8, "PBE0-D3(BJ)": 2.5, "r²SCAN-D4": 2.1}], "agreement": {"margin": 0.5, "all methods": {"on_each_member's_sign": {"agree": 2, "disagree": 0}, "on_each_pair's_order": {"agree": 1, "disagree": 0}}, "PBE0-D3(BJ) against ωB97M-V": {"on_each_member's_sign": {"agree": 2, "disagree": 0}, "on_each_pair's_order": {"agree": 1, "disagree": 0}, "mean_difference": 1.75, "mean_absolute_difference_as_percent_of_the_mean_size": 62.5, "mean_absolute_difference_in_changes_between_members_as_percent_of_their_mean_size": 2.5}, "r²SCAN-D4 against ωB97M-V": {"on_each_member's_sign": {"agree": 2, "disagree": 0}, "on_each_pair's_order": {"agree": 1, "disagree": 0}, "mean_difference": 1.25, "mean_absolute_difference_as_percent_of_the_mean_size": 44.6, "mean_absolute_difference_in_changes_between_members_as_percent_of_their_mean_size": 2.5}}}, {"quantity": "log₁₀ K of binding, with no outer waters", "methods_and_checks": ["Single points in def2-TZVPD and SMD water, with any CCSD(T) in a local approximation (DLPNO) and near its basis limit, on B3LYP-D4's structures and vibrations of the lowest forms that a learned potential proposed, at 25 °C. Each species' form was chosen by ωB97M-V, allowing for outer waters, and so needn't be its lowest without them, or in another method. Against 553 binding constants that were measured, or follow from measured constants, ωB97M-V's values with no outer waters were 9.3 powers of ten off on average (185% of their mean size), with a mean error of +9.3. The other methods' average misses were: PBE0-D3(BJ) 10.0, r²SCAN-D4 10.1, LC-ωPBE-D3(BJ) 10.4, CCSD(T) 9.1 (on 188). Between like-charged cases that differ only in the ion or the ligand, the 2741 changes were off by 121% of their measured mean size, and 93% of the 1754 of a power of ten or more had the right sign. Within one oxidation state, the 2708 changes were off by 120% of their measured mean size, and 93% of the 1736 of a power of ten or more had the right sign. The check of ωB97M-V, whose marks were 2 powers of ten, 50% and 85%, was missed."], "members": [{"member": "n = 1", "note": "[Cu(H₂O)₆]²⁺ + SO₄²⁻ ⇌ [Cu(SO₄)(H₂O)₅] + H₂O.", "ωB97M-V": 11.7, "PBE0-D3(BJ)": 12.9, "r²SCAN-D4": 14.3, "LC-ωPBE-D3(BJ)": 12.1}, {"member": "n = 2", "note": "[Cu(SO₄)(H₂O)₅] + SO₄²⁻ ⇌ [Cu(SO₄)₂(H₂O)₄]²⁻ + H₂O.", "ωB97M-V": 8.2, "PBE0-D3(BJ)": 9.1, "r²SCAN-D4": 9.9, "LC-ωPBE-D3(BJ)": 8.4}], "agreement": {"margin": 0.5, "all methods": {"on_each_member's_sign": {"agree": 2, "disagree": 0}, "on_each_pair's_order": {"agree": 1, "disagree": 0}}, "PBE0-D3(BJ) against ωB97M-V": {"on_each_member's_sign": {"agree": 2, "disagree": 0}, "on_each_pair's_order": {"agree": 1, "disagree": 0}, "mean_difference": 1.05, "mean_absolute_difference_as_percent_of_the_mean_size": 10.6, "mean_absolute_difference_in_changes_between_members_as_percent_of_their_mean_size": 8.6}, "r²SCAN-D4 against ωB97M-V": {"on_each_member's_sign": {"agree": 2, "disagree": 0}, "on_each_pair's_order": {"agree": 1, "disagree": 0}, "mean_difference": 2.15, "mean_absolute_difference_as_percent_of_the_mean_size": 21.6, "mean_absolute_difference_in_changes_between_members_as_percent_of_their_mean_size": 25.7}, "LC-ωPBE-D3(BJ) against ωB97M-V": {"on_each_member's_sign": {"agree": 2, "disagree": 0}, "on_each_pair's_order": {"agree": 1, "disagree": 0}, "mean_difference": 0.3, "mean_absolute_difference_as_percent_of_the_mean_size": 3.0, "mean_absolute_difference_in_changes_between_members_as_percent_of_their_mean_size": 5.7}}}, {"quantity": "the product's shortest bond from the centre to that ligand, in Å", "methods_and_checks": ["B3LYP-D4 in C-PCM water, with no outer waters. Each species' form was chosen by ωB97M-V, allowing for outer waters, and so needn't be its lowest without them, or in another method."], "members": [{"member": "n = 1", "note": "In [Cu(SO₄)(H₂O)₅].", "B3LYP-D4": 1.966}, {"member": "n = 2", "note": "In [Cu(SO₄)₂(H₂O)₄]²⁻.", "B3LYP-D4": 1.983}]}]}